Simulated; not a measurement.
{"defect": "interstitial Cl", "place": "0.1 Å into the amorphous InGaZnO₄ from interface 2, amorphous InGaZnO₄ over amorphous SiO₂", "stack": "amorphous SiO₂ on amorphous InGaZnO₄", "series": ["an interstitial at one place by the interface (at atom O222) in a stack of amorphous SiO₂ on amorphous InGaZnO₄, by its element"], "model": "The clean cell has 245 atoms and is 11.0 × 11.0 Å in the plane. It repeats 14 Å of amorphous InGaZnO₄ and 12 Å of amorphous SiO₂, with no vacuum. The periodic stack has 14 Å of amorphous InGaZnO₄ and 12 Å of amorphous SiO₂, with two abrupt interfaces and no hydrogen. Both glasses were melted and quenched together, with walls to keep their cations from mixing, on the learned potential NEP89, and then annealed on the learned potential PET-MAD, while a restraint kept the layers from polarising along the normal. This one was chosen from 8 that r²SCAN relaxed, by their energies, gaps, built-in fields and odd coordinations. r²SCAN aged it by keeping whichever of 644 local disturbances lowered it, and relaxed its atoms and its period at a fixed area. The disorder of so small a cell leaves a built-in field of about 0.6 V/nm in the amorphous SiO₂, in r²SCAN. It is one model of many possible local structures.", "method": "Plane-wave PAW DFT in our DFT code, with waves that fade out about a cutoff of 510 eV and end at 561, the one k-point (¼, ¼, ¼) and 0.01 eV of Gaussian smearing. The meta-GGA r²SCAN and the screened hybrid HSE06 each relaxed all the atoms, at a fixed lattice. The learned potential PET-MAD, which knows no charge, relaxed 74 starts near this site and proposed 32 forms. Rough neutral single points, and then the relaxed states' orbitals, suggested which charges could be stable with the Fermi level between about -1.2 and 4.2 eV on HSE06's scale below. No charge past ±4 was tried, nor past ±2 in a cell that differs from the clean one only by an O atom or an added H. r²SCAN relaxed the likeliest forms, and some that were built by rule, with the charge +1, 0, −1 or −3. In each charge that it held, it also relaxed any new form among the lowest two that another learned potential found from those forms and 32 or more distortions. That search had two rounds, whose starts and forms are counted together, repeats included. The second had more and other distortions, and handed up to twice as many forms to r²SCAN. HSE06 relaxed the lowest of them and further starts, with the charge +1, 0 or −1. Each charge's lowest state was then solved again, in every functional, with a free spin and a search for lower electronic states. A charge counts only if it stays at the defect. Its periodic images are removed by this study's own solution of Komsa and Pasquarello's model, with a Gaussian charge and a fitted dipole between layers of calculated permittivity, lined up at the far atoms. As a check, HSE06 relaxed each state again in a cell of twice the area, without that search. A layer's band edges are calculated apart, in the same functional on a k-mesh, and lined up by the potential at its inner atoms. They are the bulk material's, and lack a thin layer's confinement, though a monolayer's are those of the lone sheet. A crystal's have r²SCAN's shift from spin–orbit coupling, which nothing else has, and a glass's lie in the tails of its bands. No energy has vibrations or temperature.", "known_errors": "Against 10 measured levels of dangling bonds at Si and SiC under SiO₂, HSE06 was 0.58 eV off on average (28% of the gap). That failed our check, as it did no better between like cases than predicting no change. On Si its +1/0 levels were on average 0.31 eV too low (28%), and its 0/−1 levels 0.13 eV too high (12%). On SiC those of a C adatom over a second-layer C, which may not be the measured centre, were 2.01 eV too high (62%). Against 46 measured levels of main-group defects in bulk crystals, placed in the middle of such stacks' channels, HSE06 gave a value for 43, and was 0.13 eV off on average (7% of the gap). That missed our marks, but beat predicting no change between like cases. Against 24 measured levels of transition metals placed likewise, HSE06 was 0.18 eV off on average (13% of the gap). That passed our check. Against 9 measured levels in insulators, which are less surely assigned, HSE06 gave a value for 7, and was 0.54 eV off on average (8% of the insulator's calculated gap), mostly too low. That missed our marks, but beat predicting no change between like cases. Against 36 measured valence offsets at insulators, HSE06 was 0.73 eV off on average (36% of their size), mostly too low. That missed our marks, but beat predicting no change between like cases. HSE06's isotropic hyperfine couplings were a median of 22% from 9 measured ones. That missed our marks, but beat predicting no change between like cases. This stack's HSE06 barrier for holes from amorphous InGaZnO₄ into amorphous SiO₂, as a mean over its interfaces, is 0.81 eV (51%) under one laboratory's measurement. A 4×4 k-mesh moved r²SCAN's formation energies of seven defects by up to 0.03 eV (about 1%) in a stack on Si that is 12 Å wide, and a Si vacancy's by 0.18 eV (about 5%) in one of 11 Å. The search for forms had one round unless the method says two, and it can miss a lower one, above all in a glass. After one round, a harder search put some charge over 0.1 eV lower in r²SCAN in 18 of 70 random defects, by 0.55 eV on average (19% of those formation energies) and up to 1.3. After two, a third round did so in 8 of 50 others, by 0.47 eV on average (23% of those formation energies) and up to 1.0. A state with fewer than two unpaired electrons had our DFT code's light search for lower electronic states, and its standard one lowered none of 180 such states. In 139 defects, VASP's r²SCAN levels on the same structures differed by 0.02 eV on average (0.8% of the first layer's HSE06 gap).", "notes": ["A level within about 1 eV of an edge of amorphous InGaZnO₄ may be that of a carrier which the glass traps by itself, beside the defect."], "conventions": "Edges, levels and orbitals count from each functional's own valence edge of amorphous InGaZnO₄, where that layer comes nearest to the defect. A formation energy has the Fermi level there, and exchanges atoms with Cl₂ molecules. Atoms keep their numbers in the clean stack. The near atoms' places count from the defect's centre, with z across the layers. Each is at its periodic image nearest that, so a bond may cross the cell's edge. An IAO charge is an atom's charge in our DFT code's intrinsic atomic orbitals. A distortion includes any shift of whole layers against each other, which so small a cell can exaggerate.", "band_edges_eV": {"HSE06": {"amorphous InGaZnO₄": {"valence": 0.0, "conduction": 2.62}, "amorphous SiO₂": {"valence": -1.16, "conduction": 6.31}}, "HISS": {"amorphous InGaZnO₄": {"valence": 0.0, "conduction": 3.55}, "amorphous SiO₂": {"valence": -1.32, "conduction": 7.22}}, "TASK": {"amorphous InGaZnO₄": {"valence": 0.0, "conduction": 2.47}, "amorphous SiO₂": {"valence": -1.38, "conduction": 7.12}}, "r²SCAN": {"amorphous InGaZnO₄": {"valence": 0.0, "conduction": 1.51}, "amorphous SiO₂": {"valence": -1.17, "conduction": 5.2}}}, "lowest held charges as the Fermi level rises through the gap of amorphous InGaZnO₄": {"HSE06": ["+1", "−1"], "HISS": ["+1", "−1"], "TASK": ["+1", "−1"], "r²SCAN": ["+1", "−1"]}, "charge_transition_levels": [{"charges": "+1/0", "eV": {"HSE06": 1.98, "HISS": 2.48, "TASK": 0.91, "r²SCAN": 0.93}, "against amorphous InGaZnO₄": {"in the gap": ["HSE06", "HISS", "TASK", "r²SCAN"]}, "in_HSE06": {"both_charges_can_be_the_lowest": false, "that without the shift of the whole amorphous InGaZnO₄ against the rest": 13.1, "note": "The two charges differ in their bonds, so the distortion and any relaxation energy include that rebonding, which may have a barrier.", "from the edges of amorphous InGaZnO₄, eV": {"over_valence": 1.98, "under_conduction": 0.65}, "from the edges of amorphous SiO₂, eV": {"over_valence": 3.14, "under_conduction": 4.34}, "eV in a cell of twice the area": 1.95}}, {"charges": "+1/−1", "eV": {"HSE06": 1.48, "HISS": 1.91, "TASK": 0.44, "r²SCAN": 0.58}, "against amorphous InGaZnO₄": {"in the gap": ["HSE06", "HISS", "TASK", "r²SCAN"]}, "in_HSE06": {"both_charges_can_be_the_lowest": true, "mass_weighted_distortion_angstrom_root_u": 17.8, "note": "The two charges differ in their bonds, so the distortion and any relaxation energy include that rebonding, which may have a barrier.", "from the edges of amorphous InGaZnO₄, eV": {"over_valence": 1.48, "under_conduction": 1.14}, "from the edges of amorphous SiO₂, eV": {"over_valence": 2.64, "under_conduction": 4.83}, "eV in a cell of twice the area": 1.58}}, {"charges": "0/−1", "eV": {"HSE06": 0.98, "HISS": 1.33, "TASK": -0.04, "r²SCAN": 0.22}, "against amorphous InGaZnO₄": {"in the gap": ["HSE06", "HISS", "r²SCAN"], "under the valence edge": ["TASK"]}, "in_HSE06": {"both_charges_can_be_the_lowest": false, "mass_weighted_distortion_angstrom_root_u": 10.3, "note": "The two charges differ in their bonds, so the distortion and any relaxation energy include that rebonding, which may have a barrier.", "from the edges of amorphous InGaZnO₄, eV": {"over_valence": 0.98, "under_conduction": 1.64}, "from the edges of amorphous SiO₂, eV": {"over_valence": 2.14, "under_conduction": 5.33}, "at the fixed atoms of charge 0": {"vertical_level_eV": 3.34, "relaxation_energy_eV": 2.36}, "eV in a cell of twice the area": 1.22}}], "U = E(q+1) + E(q−1) − 2E(q), in eV, by q": {"0": {"HSE06": -1.0, "HISS": -1.15, "TASK": -0.96, "r²SCAN": -0.71}}, "charge_states": [{"charge": "+1", "formation_energy_eV": {"HSE06": -0.23, "HISS": -0.75, "r²SCAN": 0.38}, "in_HSE06": {"net_spin_moment_mu_B": 0, "atoms": [{"atom": "Cl246", "bonds_angstrom": {"O211": 1.748}, "iao_charge": 0.33}, {"atom": "Ga6", "bonds_angstrom": {"O204": 1.869, "O201": 1.879, "O198": 1.9, "O115": 1.91}, "bond_angles_degrees": [90.1, 98.1, 99.9, 102.2, 107.6, 153.3], "iao_charge": 1.11, "iao_charge_in_the_clean_stack": 1.11}, {"atom": "O81", "bonds_angstrom": {"Si156": 1.574, "In23": 2.056}, "bond_angles_degrees": [122.6], "iao_charge": -0.93, "iao_charge_in_the_clean_stack": -0.86}], "new_bonds_angstrom": {"O211–Cl246": 1.75}, "broken_bonds_angstrom": {"Ga6–O81": 3.06}, "largest_move_of_a_host_atom_angstrom": {"within 5 Å": 0.65, "beyond": 0.27}, "included_correction_for_periodic_images_eV": 0.06, "near_atoms_angstrom": {"Cl246": [-0.45, 0.12, 0.18], "O213": [1.6, -0.42, 0.71], "O211": [-2.15, 0.43, -0.06], "Si153": [2.49, -0.41, -0.65], "In29": [1.42, 1.04, 2.19], "O118": [2.27, 1.04, -1.39], "O99": [0.06, 2.52, -1.52], "Si156": [-2.71, -1.15, -0.15], "O222": [1.57, 2.53, 0.66], "O94": [2.05, -1.82, -1.38], "Si152": [1.58, 2.49, -0.96], "O115": [0.26, -0.87, 3.03], "O195": [-2.12, -1.86, -1.46], "O81": [-2.31, -1.92, 1.17], "Ga6": [0.58, -2.47, 2.04], "O198": [0.84, -3.46, 0.43], "Zn43": [-2.94, 2.23, 0.47], "O201": [2.3, -2.6, 2.78], "O204": [-0.55, -3.61, 3.01], "In23": [-3.36, -3.53, 1.88]}}, "change of HSE06's formation energy in a cell of twice the area, eV": -0.09, "higher_forms_without_the_electronic_search": {"HSE06": [{"eV_higher": 0.09, "net_spin_moment_mu_B": 0, "new_bonds_angstrom": {"Zn43–Cl246": 2.55, "O211–Cl246": 1.66}, "broken_bonds_angstrom": {"Ga6–O81": 2.76, "Zn43–O211": 3.1}}], "r²SCAN": [{"eV_higher": 0.09, "net_spin_moment_mu_B": 0, "new_bonds_angstrom": {"Zn43–Cl246": 2.54, "O211–Cl246": 1.7}, "broken_bonds_angstrom": {"Zn43–O211": 3.11}}, {"eV_higher": 0.56, "net_spin_moment_mu_B": 0, "new_bonds_angstrom": {"Ga8–O211": 1.89, "In23–O88": 2.34, "In23–O185": 2.22, "Zn51–O92": 2.16, "O81–Cl246": 1.71}, "broken_bonds_angstrom": {"Ga6–O81": 2.98, "Ga8–O185": 3.06, "In23–O81": 3.92}}, {"eV_higher": 1.84, "net_spin_moment_mu_B": 0, "new_bonds_angstrom": {"Zn55–O189": 2.15, "Zn59–O181": 2.07, "Si152–Cl246": 2.2, "O222–Cl246": 1.68}, "broken_bonds_angstrom": {"Ga17–O181": 2.89, "Zn59–O90": 3.5, "Zn59–O222": 3.3, "Si152–O222": 2.91}}]}}, {"charge": "0", "formation_energy_eV": {"HSE06": 1.74, "HISS": 1.73, "r²SCAN": 1.31}, "in_HSE06": {"net_spin_moment_mu_B": 1, "atoms": [{"atom": "Cl246", "bonds_angstrom": {"In29": 2.714}, "iao_charge": -0.06}, {"atom": "O211", "bonds_angstrom": {"Si156": 1.613, "Zn43": 1.91}, "bond_angles_degrees": [151.9], "iao_charge": -0.88, "iao_charge_in_the_clean_stack": -1.09}], "new_bonds_angstrom": {"In29–Cl246": 2.71, "Zn51–O213": 2.2}, "largest_move_of_a_host_atom_angstrom": {"within 5 Å": 1.18, "beyond": 0.3}, "hirshfeld_spins": {"Cl246": 0.46, "O211": 0.4}, "hyperfine_couplings_MHz": [{"atom": "O211", "isotope": "O-17", "isotropic": -137.7, "principal_values": [-282.6, -65.8, -64.8]}, {"atom": "Cl246", "isotope": "Cl-35", "isotropic": 77.0, "principal_values": [-19.9, -19.1, 270.1]}, {"atom": "O213", "isotope": "O-17", "isotropic": -9.1, "principal_values": [-24.4, -1.6, -1.4]}, {"atom": "Si156", "isotope": "Si-29", "isotropic": 19.3, "principal_values": [17.9, 19.9, 20.2]}], "localised_orbitals": [{"eV": -0.13, "spin": "up", "filling": 1.0, "share_on_the_near_atoms": 0.47, "largest_shares": {"Cl246": 0.22, "O211": 0.12, "O213": 0.08, "O106": 0.04}}, {"eV": 2.6, "spin": "down", "filling": 0.0, "share_on_the_near_atoms": 0.92, "largest_shares": {"Cl246": 0.44, "O211": 0.36}}], "included_correction_for_periodic_images_eV": 0.0, "near_atoms_angstrom": {"Cl246": [0.0, 0.0, 0.0], "O211": [-2.17, 0.45, 0.27], "Si156": [-2.41, -1.13, 0.0], "In29": [1.34, 1.03, 2.13], "O213": [2.58, -0.29, 1.03], "Si153": [2.86, -0.34, -0.55], "O81": [-1.76, -2.08, 1.14], "O99": [0.25, 2.5, -1.61], "O118": [2.5, 1.11, -1.25], "O94": [2.2, -1.73, -1.18], "O195": [-2.03, -1.76, -1.43], "O115": [0.06, -0.74, 2.99], "Ga6": [0.11, -2.39, 1.95], "O222": [1.55, 2.63, 0.69], "Si152": [1.72, 2.54, -0.92], "O198": [0.85, -3.44, 0.45], "Zn43": [-2.81, 2.23, 0.51]}}, "change of HSE06's formation energy in a cell of twice the area, eV": -0.12}, {"charge": "−1", "formation_energy_eV": {"HSE06": 2.72, "HISS": 3.06, "r²SCAN": 1.53}, "in_HSE06": {"net_spin_moment_mu_B": 0, "atoms": [{"atom": "Cl246", "bonds_angstrom": {"Si156": 2.469, "In29": 2.525}, "bond_angles_degrees": [124.7], "iao_charge": -0.32}, {"atom": "In29", "bonds_angstrom": {"O218": 2.097, "O213": 2.1, "O222": 2.139, "O115": 2.227, "O119": 2.293, "Cl246": 2.525}, "iao_charge": 1.16, "iao_charge_in_the_clean_stack": 1.27}, {"atom": "O122", "bonds_angstrom": {"Ga12": 1.81, "Zn51": 1.982, "In35": 2.033, "Zn45": 2.217}, "bond_angles_degrees": [94.8, 96.3, 100.1, 100.2, 103.9, 150.0], "iao_charge": -1.01, "iao_charge_in_the_clean_stack": -0.93}], "new_bonds_angstrom": {"Ga8–O211": 2.0, "In23–O185": 2.33, "In29–Cl246": 2.53, "Zn45–O122": 2.22, "Zn51–O213": 2.28, "Si156–Cl246": 2.47}, "broken_bonds_angstrom": {"In29–O122": 3.39}, "largest_move_of_a_host_atom_angstrom": {"within 5 Å": 1.33, "beyond": 0.96}, "included_correction_for_periodic_images_eV": 0.02, "near_atoms_angstrom": {"Cl246": [-0.22, 0.16, -0.05], "In29": [1.08, 1.06, 1.92], "Si156": [-2.35, -1.08, 0.12], "O81": [-1.61, -2.04, 1.21], "O195": [-2.01, -1.56, -1.39], "O213": [2.65, -0.15, 1.21], "O94": [2.27, -1.63, -1.01], "Si153": [2.98, -0.27, -0.37], "O211": [-2.95, 0.35, 0.63], "O118": [2.58, 1.17, -1.12], "O115": [0.19, -0.69, 2.97], "O99": [0.32, 2.55, -1.72], "Ga6": [0.19, -2.39, 1.95], "O222": [1.43, 2.74, 0.65], "Si152": [1.75, 2.6, -0.93], "O198": [0.86, -3.44, 0.44], "Zn43": [-2.85, 2.23, 0.53], "O218": [-0.27, 2.03, 3.19], "Ga12": [1.57, -1.16, 4.11], "O119": [2.45, 2.28, 3.3], "Zn51": [3.87, -1.52, 2.56], "O122": [3.23, -0.43, 4.08], "In35": [4.43, 1.2, 3.89], "Zn45": [4.32, -1.54, 5.66]}}, "change of HSE06's formation energy in a cell of twice the area, eV": 0.12, "higher_forms_without_the_electronic_search": {"HSE06": [{"eV_higher": 0.03, "net_spin_moment_mu_B": 0, "new_bonds_angstrom": {"Ga8–O211": 1.89, "In23–O185": 2.15, "In29–Cl246": 2.54, "Zn43–Cl246": 2.39, "Zn45–O122": 2.25, "Zn51–O92": 2.17}, "broken_bonds_angstrom": {"Ga8–O185": 2.66, "In29–O122": 3.46, "Zn43–O87": 2.65, "Zn51–O201": 2.57}}], "r²SCAN": [{"eV_higher": 0.06, "net_spin_moment_mu_B": 0, "new_bonds_angstrom": {"Ga8–O211": 1.96, "In23–O185": 2.27, "In29–Cl246": 2.65, "Zn43–Cl246": 2.33, "Zn44–O87": 2.24, "Zn51–O213": 2.19}, "broken_bonds_angstrom": {"Zn43–O87": 2.92, "Zn44–O89": 3.22, "Zn59–O90": 2.59}}, {"eV_higher": 0.19, "net_spin_moment_mu_B": 0, "new_bonds_angstrom": {"Ga6–O213": 2.03, "Ga8–O211": 1.96, "Ga10–O218": 2.29, "In29–Cl246": 2.55, "Zn43–Cl246": 2.26, "Zn51–O92": 2.23}, "broken_bonds_angstrom": {"Ga6–O81": 3.21, "Zn43–O87": 3.64}}, {"eV_higher": 0.8, "net_spin_moment_mu_B": 0, "new_bonds_angstrom": {"Ga10–O218": 1.99, "Ga15–Cl246": 2.46, "In29–Cl246": 2.42, "Zn43–Cl246": 2.56}, "broken_bonds_angstrom": {"Ga6–O81": 3.03, "In29–O218": 2.99}}]}}], "charges_tried_and_not_held": {"r²SCAN": {"−3": "an electron lay in the stack's own empty states, wholly or in part"}}, "agreement_of_the_functionals": {"formation_energies_of_one_sign": "2 of 3"}, "run_times": ["r²SCAN relaxation in our DFT code (245 atoms): 102 s on 16 vCPUs (AMD EPYC).", "search of the defect's forms with the learned potential PET-MAD, 2 runs (246 atoms): 332 to 362 s each on 16 vCPUs (Intel Xeon).", "r²SCAN single point with a search for lower states in our DFT code (245 atoms): 126 s on 16 vCPUs (AMD EPYC).", "r²SCAN rough single points on the proposed forms in our DFT code, 5 runs (246 atoms): 152 to 178 s each on 16 vCPUs (AMD EPYC 9755, Intel Xeon 6975P-C).", "r²SCAN relaxation in our DFT code, 25 runs (245 to 246 atoms): 13 to 50 s each on one H100.", "relaxations with a learned potential, and not DFT, 6 runs (246 atoms): 8 to 18 s each on one shared H100.", "r²SCAN single point with a search for lower states in our DFT code, 3 runs (246 atoms): 13 to 16 s each on one H100.", "HSE06 relaxation in our DFT code (245 atoms): 22 s on one H200.", "HSE06 single point with a search for lower states in our DFT code (245 atoms): 39 s on one H200.", "HSE06 relaxation in our DFT code, 9 runs (246 to 491 atoms): 19 to 91 s each on one H100.", "HSE06 single point with a search for lower states in our DFT code, 4 runs (246 atoms): 36 to 63 s each on one H100.", "HISS single point with a search for lower states in our DFT code, 3 runs (246 atoms): 52 to 57 s each on one H100.", "HISS single point with a search for lower states in our DFT code (245 atoms): 61 s on one H200.", "TASK single point with a search for lower states in our DFT code, 3 runs (246 atoms): 13 to 15 s each on one H100.", "TASK single point with a search for lower states in our DFT code (245 atoms): 119 s on 16 vCPUs (AMD EPYC)."]}